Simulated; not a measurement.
{"material": "Pm-3m ScPt(110) on Fddd TiGe₂(111)", "family": "joints between two conductors", "design": {"substrate": "TiGe2", "film": "ScPt", "fit": 1}, "method": "One abrupt interface between two stoichiometric slabs in vacuum, at 0 K, with the film strained to the substrate. Indices are on the axes of each space group's standard setting. Each crystal was relaxed beforehand in r²SCAN+rVV10 in VASP. The learned potential PET-MAD ranked its faces and endings, and with D3 chose the arrangement, and but for magnetic metals and some other magnets set the film's thinning and inner displacements and each slab's far face, which DFT holds as they are. r²SCAN+rVV10 in our DFT code (PAW, 480 eV, dipole correction) relaxed up to 6 Å on each side of the interface, and the same atoms of each slab alone, for up to three pairs of endings. The values are those of the pair with the highest work of separation less the cost of its two cuts, which is the potential's less what the bare slabs gain in DFT.", "check_against_measurements": {"summary": "The works were compared with published values for 30 pairs. The 6 pairs of solid elements, whose values rest on estimated surface energies, were 0.27 J/m² off (root mean square), but the 24 of a metal on a carbide, nitride or boride, mostly measured as liquid drops and then raised by 28% (the median by which the solid metals' calculated surface energies exceed their liquids' measured surface tensions), were 1.3 J/m² too high on average, and their differences hardly beat predicting none (1.15 against 1.26 J/m²). The work functions of 41 faces, nearly all of elements, were 0.31 eV off, and 0.11 eV too low on average. Works between other compounds, and the distance, are unchecked. About a fifth of the library was added after this comparison: most of its magnets, ordered alloys and semimetals, every crystal of over 24 atoms, and those with Pr, Nd or a noble gas.", "properties": {"work of separation": {"bar": "missed, with an error in a change of 1.18 J/m², against a bar of 0.45 and 1.44 for predicting no change", "least_change_taken_as_resolved": "1.45 J/m²"}, "contact potential": {"bar": "missed, with an error in a change of 0.41 eV, against a bar of 0.30 and 0.82 for predicting no change", "least_change_taken_as_resolved": "0.45 eV"}}}, "warnings": ["Nothing tests how far the two crystals would react in time, or whether this interface could be grown. Other faces, endings or oxygen contents can give very different values."], "caution": "Some of these results are doubtful; see the notes after them.", "substrate": {"formula": "TiGe2", "space_group": "Fddd", "lattice_lengths_A": [5.016, 8.589, 8.74], "face": "(111)", "cells_in_the_ending": 1, "outer_planes_before_relaxing": "Ge, Ge at 1.0 Å, Ti at 1.3 Å, Ti at 2.3 Å", "on_the_relaxed_bare_face": "each element's outermost atom lies at a depth of 0.0 Å for Ge and 1.1 Å for Ti", "bare_work_function_eV": 4.46}, "film": {"formula": "ScPt", "space_group": "Pm-3m", "lattice_lengths_A": [3.282, 3.282, 3.282], "face": "(110)", "cells_in_the_ending": 1, "outer_planes_before_relaxing": "ScPt, ScPt at 2.3 Å", "on_the_relaxed_bare_face": "each element's outermost atom lies at a depth of 0.0 Å for Sc and 0.2 Å for Pt", "note": "The lattice lengths are the unstrained crystal's, and the bare levels the strained film's.", "bare_work_function_eV": 3.7}, "fit": "8 cells of ScPt(110) on 5 of TiGe₂(111), with [1-12] along [2-1-1], in 121.3 Å² and 170 atoms; the film is strained by +3.7% and −4.1% in the plane and +0.9% along its normal", "values": {"work_of_separation_J_per_m2": 2.19, "shortest_distance_across_A": 2.51, "contact_potential_eV": -0.76}, "standard_errors": {}, "definitions": {"work_of_separation_J_per_m2": "The energy to part the interface into two relaxed slabs, with the film still strained.", "shortest_distance_across_A": "The shortest distance between an atom of the substrate and one of the film.", "contact_potential_eV": "The film's work function less the substrate's, on the bare faces that join."}, "search": ["the learned potential PET-MAD, with D3's dispersion, relaxed 32 placings, and has a work of separation of 2.36 J/m² for this one", "TiGe₂ ends, before relaxing and in one cell of its face, in Ge, Ge at 1.0 Å, Ti at 1.3 Å, Ti at 2.3 Å", "ScPt ends, before relaxing and in one cell of its face, in ScPt, ScPt at 2.3 Å"], "other_endings": [], "bonding": "shortest distance across 2.51 Å (Pt–Ge, the film's atom first); contacts within 1.17 times their covalent radii and 0.7 Å of both atoms' shortest: Pt–Ge 9.9 per nm² at 2.51–2.93 Å, Sc–Ge 15.7 per nm² at 2.63–3.35 Å, Pt–Ti 2.5 per nm² at 3.09–3.19 Å, Sc–Ti 4.1 per nm² at 3.28–3.34 Å", "structure": {"cell_A": [[6.238, 4.877, 0.0], [-12.389, 9.754, 0.0], [0.0, 0.0, 35.84]], "symbols": "Ge Ge Ti Ti Ge Ge Ge Ge Ti Ti Ge Ge Ge Ge Ti Ti Ge Ge Ge Ge Ti Ti Ge Ge Ge Ge Ti Ti Ge Ge Ge Ge Ti Ti Ge Ge Ge Ge Ti Ti Ge Ge Ge Ge Ti Ti Ge Ge Ge Ge Ti Ti Ge Ge Ge Ge Ti Ti Ge Ge Ge Ge Ti Ti Ge Ge Ge Ge Ti Ti Ge Ge Ge Ge Ti Ti Ge Ge Ge Ge Ti Ti Ge Ge Ge Ge Ti Ti Ge Ge Sc Pt Sc Pt Sc Pt Sc Pt Sc Pt Sc Pt Sc Pt Sc Pt Sc Pt Sc Pt Sc Pt Sc Pt Sc Pt Sc Pt Sc Pt Sc Pt Sc Pt Sc Pt Sc Pt Sc Pt Sc Pt Sc Pt Sc Pt Sc Pt Sc Pt Sc Pt Sc Pt Sc Pt Sc Pt Sc Pt Sc Pt Sc Pt Sc Pt Sc Pt Sc Pt Sc Pt Sc Pt Sc Pt Sc Pt Sc Pt", "substrate_atoms": 90, "positions_from_the_learned_potential_A": [[-6.12, 12.39, 6.96], [-4.68, 10.23, 7.6], [-3.57, 12.58, 8.03], [-12.26, 9.71, 8.91], [-6.03, 11.96, 9.41], [-9.81, 9.08, 10.21], [-3.55, 11.34, 10.56], [-6.07, 13.32, 11.58], [-6.08, 10.7, 11.86], [-9.83, 7.79, 12.8], [-3.64, 10.04, 13.11], [-6.27, 11.98, 14.13], [-11.13, 9.29, 14.6], [-3.92, 11.45, 15.13], [-8.63, 8.67, 15.59], [-6.15, 10.88, 16.67], [-6.05, 13.39, 17.72], [-3.44, 11.23, 17.46], [-2.41, 7.51, 6.96], [-0.98, 5.35, 7.6], [0.14, 7.7, 8.03], [-2.32, 9.71, 8.91], [-2.32, 7.08, 9.41], [0.13, 9.08, 10.21], [0.16, 6.47, 10.56], [-2.36, 8.44, 11.58], [-2.37, 5.82, 11.86], [0.09, 7.79, 12.83], [0.02, 5.22, 13.23], [-2.5, 7.06, 14.2], [-1.21, 9.27, 14.6], [-0.05, 6.51, 15.6], [1.23, 8.77, 15.62], [-2.36, 5.68, 16.84], [-1.72, 8.14, 17.47], [0.19, 5.0, 17.86], [-7.38, 7.51, 6.96], [-5.95, 5.35, 7.6], [-4.84, 7.7, 8.03], [-7.29, 9.71, 8.91], [-7.3, 7.08, 9.41], [-4.84, 9.08, 10.21], [-4.82, 6.47, 10.56], [-7.33, 8.44, 11.58], [-7.34, 5.82, 11.86], [-4.88, 7.79, 12.8], [-4.93, 5.2, 13.17], [-7.41, 6.99, 14.14], [-6.17, 9.33, 14.51], [-4.96, 6.61, 15.36], [-3.7, 8.85, 15.79], [-7.28, 5.81, 16.77], [-6.41, 8.34, 17.31], [-4.83, 5.57, 17.64], [1.3, 2.63, 6.96], [-9.66, 10.23, 7.6], [-8.54, 12.58, 8.03], [1.39, 4.83, 8.91], [1.39, 2.21, 9.41], [3.84, 4.21, 10.21], [-8.52, 11.34, 10.56], [1.35, 3.56, 11.58], [-11.05, 10.7, 11.86], [-8.59, 12.67, 12.81], [-8.65, 10.09, 13.2], [1.26, 2.13, 14.15], [2.48, 4.42, 14.49], [-8.66, 11.4, 15.52], [4.9, 3.96, 15.63], [-10.95, 10.63, 16.79], [2.27, 3.3, 17.34], [-8.54, 9.93, 17.72], [2.56, 7.51, 6.96], [4.0, 5.35, 7.6], [-1.13, 2.83, 8.03], [-3.58, 4.83, 8.91], [2.65, 7.08, 9.41], [-1.13, 4.21, 10.21], [-1.11, 1.59, 10.56], [-3.62, 3.56, 11.58], [2.61, 5.82, 11.86], [-1.16, 2.93, 12.79], [5.03, 5.19, 13.11], [2.41, 7.06, 14.13], [-2.44, 4.39, 14.62], [-1.44, 1.72, 15.15], [0.08, 3.82, 15.63], [2.54, 5.86, 16.65], [-3.67, 3.32, 17.8], [-1.06, 1.15, 17.46], [-1.14, 5.97, 28.88], [1.58, 6.88, 28.69], [1.19, 5.36, 26.55], [-0.75, 7.49, 26.6], [-1.14, 5.97, 24.24], [1.59, 6.88, 24.24], [1.46, 5.32, 21.97], [-0.31, 7.49, 21.97], [-1.09, 6.17, 19.82], [1.61, 6.57, 19.48], [-5.01, 10.24, 28.88], [-2.29, 11.15, 28.69], [-2.68, 9.63, 26.55], [-4.61, 11.76, 26.6], [-5.0, 10.24, 24.24], [-2.28, 11.15, 24.24], [-2.41, 9.54, 21.92], [-4.32, 11.65, 21.81], [-4.84, 10.13, 19.52], [-2.1, 11.03, 19.71], [-0.35, 9.02, 28.88], [-3.87, 5.06, 28.69], [-4.26, 3.53, 26.55], [-6.19, 5.66, 26.6], [-0.35, 9.02, 24.24], [-3.86, 5.05, 24.24], [-3.91, 3.39, 21.8], [-5.83, 5.48, 21.86], [-0.06, 8.97, 19.47], [-3.53, 5.1, 19.77], [3.52, 4.75, 28.88], [-0.0, 0.79, 28.69], [-6.54, 13.89, 26.55], [3.91, 6.27, 26.6], [3.52, 4.75, 24.24], [0.01, 0.79, 24.24], [-6.28, 13.82, 21.89], [4.29, 6.21, 21.7], [3.81, 4.67, 19.44], [0.3, 0.78, 19.69], [-10.45, 8.41, 28.88], [-7.73, 9.32, 28.69], [-8.12, 7.8, 26.55], [-10.06, 9.93, 26.6], [-10.45, 8.41, 24.24], [-7.73, 9.32, 24.24], [-7.93, 7.68, 21.95], [-9.8, 9.76, 21.84], [-10.16, 8.34, 19.41], [-7.4, 9.23, 19.84], [-5.8, 7.19, 28.88], [-3.08, 8.1, 28.69], [-3.47, 6.58, 26.55], [-5.4, 8.71, 26.6], [-5.79, 7.19, 24.24], [-3.07, 8.1, 24.24], [-3.29, 6.55, 22.02], [-5.16, 8.69, 21.9], [-5.64, 7.1, 19.68], [-3.02, 8.13, 19.76], [-1.93, 2.92, 28.88], [0.79, 3.84, 28.69], [0.4, 2.31, 26.55], [-1.54, 4.45, 26.6], [-1.93, 2.92, 24.24], [0.8, 3.84, 24.24], [0.63, 2.23, 21.98], [-1.26, 4.35, 21.88], [-1.49, 3.01, 19.4], [1.19, 3.75, 19.87], [-9.66, 11.46, 28.88], [-6.94, 12.37, 28.69], [-7.33, 10.85, 26.55], [3.12, 3.23, 26.6], [-9.66, 11.46, 24.24], [-6.94, 12.37, 24.24], [-7.14, 10.77, 22.02], [3.44, 3.24, 21.89], [-9.44, 11.44, 19.68], [-6.77, 12.22, 19.82]], "relaxed_positions_A": [[-6.12, 12.39, 6.96], [-4.68, 10.23, 7.6], [-3.57, 12.58, 8.03], [-12.26, 9.71, 8.91], [-6.03, 11.96, 9.41], [-9.81, 9.08, 10.21], [-3.55, 11.34, 10.56], [-6.07, 13.32, 11.58], [-6.08, 10.7, 11.86], [-9.83, 7.79, 12.82], [-3.62, 10.04, 13.15], [-6.21, 12.01, 14.13], [-11.11, 9.33, 14.62], [-3.86, 11.46, 15.17], [-8.63, 8.69, 15.63], [-6.1, 10.84, 16.64], [-5.92, 13.35, 17.71], [-3.42, 11.23, 17.51], [-2.41, 7.51, 6.96], [-0.98, 5.35, 7.6], [0.14, 7.7, 8.03], [-2.32, 9.71, 8.91], [-2.32, 7.08, 9.41], [0.13, 9.08, 10.21], [0.16, 6.47, 10.56], [-2.36, 8.44, 11.58], [-2.37, 5.82, 11.86], [0.1, 7.8, 12.84], [0.02, 5.22, 13.27], [-2.46, 7.08, 14.2], [-1.2, 9.3, 14.6], [-0.01, 6.53, 15.6], [1.23, 8.78, 15.66], [-2.34, 5.7, 16.87], [-1.69, 8.14, 17.46], [0.24, 5.04, 17.89], [-7.38, 7.51, 6.96], [-5.95, 5.35, 7.6], [-4.84, 7.7, 8.03], [-7.29, 9.71, 8.91], [-7.3, 7.08, 9.41], [-4.84, 9.08, 10.21], [-4.82, 6.47, 10.56], [-7.33, 8.44, 11.58], [-7.34, 5.82, 11.86], [-4.86, 7.79, 12.81], [-4.92, 5.21, 13.19], [-7.39, 7.03, 14.15], [-6.16, 9.35, 14.49], [-4.91, 6.62, 15.42], [-3.71, 8.86, 15.76], [-7.25, 5.8, 16.81], [-6.31, 8.31, 17.25], [-4.79, 5.55, 17.72], [1.3, 2.63, 6.96], [-9.66, 10.23, 7.6], [-8.54, 12.58, 8.03], [1.39, 4.83, 8.91], [1.39, 2.21, 9.41], [3.84, 4.21, 10.21], [-8.52, 11.34, 10.56], [1.35, 3.56, 11.58], [-11.05, 10.7, 11.86], [-8.57, 12.66, 12.83], [-8.65, 10.08, 13.23], [1.28, 2.15, 14.16], [2.5, 4.44, 14.5], [-8.61, 11.4, 15.53], [4.93, 3.93, 15.66], [-10.85, 10.61, 16.86], [2.33, 3.3, 17.33], [-8.39, 10.01, 17.8], [2.56, 7.51, 6.96], [4.0, 5.35, 7.6], [-1.13, 2.83, 8.03], [-3.58, 4.83, 8.91], [2.65, 7.08, 9.41], [-1.13, 4.21, 10.21], [-1.11, 1.59, 10.56], [-3.62, 3.56, 11.58], [2.61, 5.82, 11.86], [-1.16, 2.92, 12.82], [5.04, 5.19, 13.15], [2.46, 7.1, 14.15], [-2.44, 4.43, 14.63], [-1.42, 1.72, 15.21], [0.08, 3.83, 15.66], [2.59, 5.87, 16.67], [-3.7, 3.3, 17.87], [-0.98, 1.13, 17.52], [-1.14, 5.99, 28.97], [1.58, 6.91, 28.78], [1.19, 5.38, 26.64], [-0.74, 7.52, 26.7], [-1.13, 5.99, 24.33], [1.59, 6.91, 24.33], [1.44, 5.33, 22.02], [-0.34, 7.5, 22.03], [-1.1, 6.16, 19.87], [1.59, 6.54, 19.52], [-5.0, 10.26, 28.97], [-2.28, 11.17, 28.78], [-2.67, 9.65, 26.64], [-4.61, 11.78, 26.7], [-5.0, 10.26, 24.33], [-2.28, 11.17, 24.33], [-2.42, 9.58, 21.98], [-4.34, 11.71, 21.88], [-4.82, 10.18, 19.59], [-2.13, 11.05, 19.77], [-0.35, 9.04, 28.97], [-3.86, 5.08, 28.78], [-4.25, 3.55, 26.64], [-6.19, 5.69, 26.7], [-0.34, 9.04, 24.33], [-3.86, 5.08, 24.33], [-3.95, 3.42, 21.89], [-5.85, 5.52, 21.93], [-0.06, 8.97, 19.53], [-3.49, 5.07, 19.85], [3.52, 4.77, 28.97], [0.0, 0.81, 28.78], [-6.54, 13.92, 26.64], [3.92, 6.3, 26.7], [3.52, 4.77, 24.33], [0.01, 0.81, 24.33], [-6.29, 13.86, 21.96], [4.23, 6.24, 21.78], [3.79, 4.71, 19.5], [0.33, 0.81, 19.77], [-10.45, 8.43, 28.97], [-7.73, 9.35, 28.78], [-8.12, 7.82, 26.64], [-10.06, 9.95, 26.7], [-10.45, 8.43, 24.33], [-7.72, 9.34, 24.33], [-7.93, 7.72, 22.02], [-9.81, 9.83, 21.94], [-10.09, 8.4, 19.47], [-7.32, 9.25, 19.94], [-5.79, 7.21, 28.97], [-3.07, 8.13, 28.78], [-3.46, 6.6, 26.64], [-5.4, 8.74, 26.7], [-5.79, 7.21, 24.33], [-3.07, 8.12, 24.33], [-3.31, 6.58, 22.08], [-5.17, 8.71, 22.0], [-5.66, 7.12, 19.73], [-3.01, 8.14, 19.82], [-1.93, 2.94, 28.97], [0.79, 3.86, 28.78], [0.4, 2.33, 26.64], [-1.53, 4.47, 26.7], [-1.92, 2.94, 24.33], [0.8, 3.86, 24.33], [0.6, 2.27, 22.05], [-1.32, 4.4, 21.98], [-1.49, 3.01, 19.45], [1.18, 3.74, 19.92], [-9.66, 11.48, 28.97], [-6.94, 12.39, 28.78], [-7.33, 10.87, 26.64], [3.12, 3.25, 26.7], [-9.66, 11.48, 24.33], [-6.93, 12.39, 24.33], [-7.13, 10.82, 22.07], [3.43, 3.25, 21.99], [-9.42, 11.47, 19.74], [-6.8, 12.36, 19.84]], "largest_force_eV_per_A": 0.032}, "notes_on_the_results": {"warnings": ["The joined cell has rearranged, moving an atom of Ge in TiGe₂ by 1.5 Å, and another search could end elsewhere."]}, "run_times": ["structure search with the learned potential PET-MAD and D3 (170 atoms): 367 s on 16 vCPUs (AMD EPYC).", "r²SCAN+rVV10 relaxation of a slab in our DFT code, 3 runs (80 to 170 atoms): 99 to 534 s each on 16 vCPUs (Intel Xeon).", "r²SCAN+rVV10 single point of a slab in our DFT code, 3 runs (80 to 170 atoms): 71 to 438 s each on 16 vCPUs (Intel Xeon)."]}